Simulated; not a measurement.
{"material": "ZrPt₃ on c-BN(001)", "family": "contacts to nitride semiconductors", "design": {"semiconductor": "c-BN", "face": "(001)", "contact": "ZrPt3"}, "name": "ZrPt₃ on c-BN(001)", "semiconductor": "c-BN", "semiconductor_face": "(001)", "contact": "ZrPt3", "contact_structure": "relaxed from COD 1522858", "contact_space_group": "Pm-3m", "spin": "none, so any magnetic order is left out", "terminating_element": null, "segregated_element": null, "method": "Periodic cells of alternating semiconductor and contact, each with two interfaces and its own orientation of the contact, which takes the strain. The learned potential PET-MAD chose each cell's endings and arrangement. Our DFT code then relaxed all but the semiconductor's middle in r²SCAN (PAW, 480 eV). A barrier joins r²SCAN's Fermi level to the bulk's HSE06 band edges through the electrostatic potential in that middle, with spin–orbit coupling in the valence edge. It and the interface energy are means of the cell's two interfaces. The interface energy is against the bulk semiconductor and the strained contact, whose strain energy is the learned potential's, at the chemical potentials given, which are in the middle of any range that is left free, and against the pure element for any added atoms. That with no reservoir has each cell at the potentials that favour it least, of those that the two crystals allow. A relaxation has settled once its forces are under 0.12 eV/Å and the next step promises under 0.03 eV, or once they are under 0.35 eV/Å and two steps have gained under 0.03 eV.", "check_against_measurements": {"summary": "This method failed its comparison with measurements on such contacts. Against published electron barriers of 13 contacts on GaN and AlN, it was 1.16 eV off (root mean square), though studies of n-type and p-type layers differ by more than that among themselves. Within one study, the difference between two contacts was 1.00 eV off, which is worse than the 0.42 eV of predicting none. AlGaN₂, BN, most compounds and interface energies are unchecked. That comparison came before the search was made to favour stoichiometric faces, and a rerun of most of its cases was still worse than predicting none. The calculated gaps of GaN and AlN are 3.15 and 5.61 eV, against a measured 3.43 (Liu et al., MRS Proceedings) and 6.02 (Physical Review B 82, 075208, 2010). So these values are this method's, and aren't known to be a real contact's.", "properties": {}}, "notes": ["with one cell, the barrier is that of the arrangement found, and another search could give a different one", "every interface is clean and at 0 K; the search lets the outer 3 to 4 Å of each crystal mix, which for a reactive metal can take up most or all of the contact, as that may be only 11 Å thick", "the search is short and can miss the lowest arrangement, and the barriers have no image lowering or band bending", "the k-mesh is shifted to leave out the zone's centre, so states at a band's very edge aren't sampled; a negative barrier means that the Fermi level lies in the band, and its size is rough", "VASP supplied the band edges' small steps from the k-mesh to the true extrema, and the spin–orbit shift", "in choosing the cells, any more or less N than a stoichiometric face has was priced at whichever end of the semiconductor's range of chemical potentials favours it least"], "electron_barrier_eV": 3.76, "hole_barrier_eV": 2.02, "hse06_band_gap_eV": 5.78, "interface_energy_J_per_m2": 3.96, "interface_energy_with_no_reservoir_J_per_m2": 4.69, "values_are": "means over the cells", "cells_without_a_result": 0, "barrier_standard_error_eV": 0.39, "barrier_standard_error_is": "from the difference between a cell's two interfaces", "chemical_potentials_against_the_elements_eV": {"B": -1.32, "N": -1.32, "Zr": -2.22, "Pt": -0.74}, "cells": [{"contact_face": "(100)", "contact_strains_percent": [0.4, 0.4], "area_angstrom2": 32.6, "formula": "B40N40Pt20Zr8", "electron_barrier_eV": 3.76, "hole_barrier_eV": 2.02, "interface_energy_J_per_m2": 3.96, "rough_electron_barriers_at_the_semiconductors_upper_and_lower_faces_from_the_field_in_its_middle_eV": [4.14, 3.37], "k_mesh": [6, 6, 1], "largest_force_eV_per_angstrom": 0.348, "relaxation_settled": true, "thickest_mixed_layer_angstrom": 0.0, "contact_atoms": 28, "contact_atoms_over_3.6_angstrom_from_the_semiconductors": 20, "structure_from_the_learned_potential": {"lattice_angstrom": [[2.555, 5.11, 0.0], [-5.11, 2.555, 0.0], [-0.045, -0.33, 29.553]], "species": ["Pt", "Pt", "Pt", "Pt", "Pt", "Pt", "Zr", "Zr", "B", "B", "B", "N", "N", "N", "N", "N", "B", "B", "B", "B", "B", "N", "N", "N", "N", "N", "B", "B", "B", "B", "B", "N", "N", "N", "N", "N", "B", "B", "B", "B", "B", "N", "N", "N", "N", "N", "B", "B", "B", "B", "B", "N", "N", "N", "N", "N", "B", "B", "B", "B", "B", "N", "N", "N", "N", "N", "B", "B", "B", "B", "B", "N", "N", "N", "N", "N", "B", "B", "B", "B", "B", "N", "N", "N", "N", "N", "B", "B", "Zr", "Zr", "Pt", "Pt", "Pt", "Pt", "Pt", "Pt", "Pt", "Pt", "Zr", "Zr", "Pt", "Pt", "Pt", "Pt", "Pt", "Pt", "Zr", "Zr"], "cartesian_positions_angstrom": [[-2.561, 2.551, -10.972], [-0.005, 1.274, -10.83], [-1.285, 5.104, -10.65], [1.275, 3.831, -10.616], [-0.978, 2.868, -8.858], [-4.144, 2.233, -8.86], [-2.883, 4.953, -8.25], [0.312, 5.256, -8.251], [-2.556, 2.553, -7.206], [-0.13, 2.587, -7.058], [-4.986, 2.521, -7.058], [-2.536, 1.313, -6.339], [-2.579, 3.795, -6.339], [-0.001, 1.277, -6.31], [-2.59, 6.418, -6.285], [0.031, 3.802, -6.284], [-1.275, 6.368, -5.446], [-1.283, 3.856, -5.444], [1.277, 3.834, -5.394], [-1.313, 1.281, -5.391], [-3.797, 3.832, -5.389], [-1.28, 5.112, -4.527], [-3.832, 2.551, -4.51], [-1.282, 2.56, -4.51], [-3.824, 5.105, -4.499], [1.263, 5.119, -4.499], [-0.007, 5.111, -3.606], [-2.557, 2.556, -3.604], [-2.552, 5.11, -3.606], [-0.002, 0.001, -3.608], [-0.0, 2.554, -3.607], [0.0, 6.387, -2.71], [-2.555, 3.832, -2.71], [-2.555, 6.387, -2.71], [0.0, 1.278, -2.71], [0.0, 3.832, -2.71], [1.278, 3.832, -1.807], [-1.278, 1.278, -1.807], [-1.278, 3.832, -1.807], [-1.278, 6.387, -1.807], [-3.832, 3.832, -1.807], [1.278, 5.11, -0.903], [-1.278, 2.555, -0.903], [-1.278, 5.11, -0.903], [-3.832, 2.555, -0.903], [-3.832, 5.11, -0.903], [-2.555, 5.11, 0.0], [0.0, 0.0, 0.0], [0.0, 2.555, 0.0], [0.0, 5.11, 0.0], [-2.555, 2.555, 0.0], [-2.555, 6.387, 0.903], [0.0, 1.278, 0.903], [0.0, 3.832, 0.903], [0.0, 6.387, 0.903], [-2.555, 3.832, 0.903], [-1.278, 3.832, 1.807], [-1.278, 6.387, 1.807], [-3.832, 3.832, 1.807], [1.278, 3.832, 1.807], [-1.278, 1.278, 1.807], [-1.278, 5.11, 2.71], [-3.832, 2.555, 2.71], [-3.832, 5.11, 2.71], [1.278, 5.11, 2.71], [-1.278, 2.555, 2.71], [-0.001, 2.563, 3.598], [0.003, 5.113, 3.61], [-2.553, 2.553, 3.619], [-2.552, 5.108, 3.61], [-0.002, -0.01, 3.607], [-0.015, 1.278, 4.476], [-2.556, 3.841, 4.502], [0.011, 3.848, 4.506], [-0.001, 6.373, 4.531], [-2.545, 6.371, 4.532], [-3.861, 3.829, 5.356], [-1.284, 1.29, 5.414], [1.291, 3.825, 5.425], [-1.26, 3.864, 5.427], [-1.256, 6.342, 5.491], [-1.272, 2.576, 6.269], [1.198, 2.521, 6.285], [-3.856, 2.606, 6.284], [1.364, 5.122, 6.346], [-1.247, 5.066, 6.397], [-0.049, 2.618, 7.029], [-2.488, 7.523, 7.092], [-2.671, 3.92, 7.743], [0.175, 5.412, 8.18], [-2.149, 6.782, 8.93], [-0.453, 2.799, 8.965], [-2.594, 2.214, 10.699], [-1.341, 4.79, 10.718], [-0.044, 0.95, 10.865], [1.243, 3.52, 10.906], [-0.708, 2.874, 12.799], [-1.944, 6.691, 12.805], [0.564, 5.448, 12.708], [-3.223, 4.118, 12.728], [-2.601, 2.224, 14.798], [1.23, 3.501, 14.764], [-0.048, 0.946, 14.785], [-1.325, 4.776, 14.786], [-0.657, 2.905, 16.773], [-1.994, 6.645, 16.77], [0.619, 5.395, 16.808], [-3.274, 4.16, 16.806]]}, "structure_relaxed_in_r2scan": {"lattice_angstrom": [[2.555, 5.11, 0.0], [-5.11, 2.555, 0.0], [-0.032, -0.352, 29.339]], "species": ["Pt", "Pt", "Pt", "Pt", "Pt", "Pt", "Zr", "Zr", "B", "B", "B", "N", "N", "N", "N", "N", "B", "B", "B", "B", "B", "N", "N", "N", "N", "N", "B", "B", "B", "B", "B", "N", "N", "N", "N", "N", "B", "B", "B", "B", "B", "N", "N", "N", "N", "N", "B", "B", "B", "B", "B", "N", "N", "N", "N", "N", "B", "B", "B", "B", "B", "N", "N", "N", "N", "N", "B", "B", "B", "B", "B", "N", "N", "N", "N", "N", "B", "B", "B", "B", "B", "N", "N", "N", "N", "N", "B", "B", "Zr", "Zr", "Pt", "Pt", "Pt", "Pt", "Pt", "Pt", "Pt", "Pt", "Zr", "Zr", "Pt", "Pt", "Pt", "Pt", "Pt", "Pt", "Zr", "Zr"], "cartesian_positions_angstrom": [[-2.56, 2.553, -10.885], [-0.005, 1.274, -10.798], [-1.284, 5.11, -10.646], [1.273, 3.832, -10.608], [-0.875, 2.933, -8.876], [-4.241, 2.176, -8.871], [-2.872, 4.929, -8.242], [0.306, 5.288, -8.236], [-2.56, 2.556, -7.209], [-0.146, 2.586, -7.062], [-4.971, 2.531, -7.059], [-2.538, 1.318, -6.347], [-2.58, 3.797, -6.349], [-0.004, 1.282, -6.316], [-2.588, 6.422, -6.306], [0.027, 3.803, -6.306], [-1.276, 6.367, -5.448], [-1.287, 3.847, -5.451], [1.274, 3.833, -5.404], [-1.321, 1.271, -5.39], [-3.797, 3.828, -5.392], [-1.284, 5.106, -4.535], [-3.829, 2.547, -4.508], [-1.282, 2.556, -4.513], [-3.828, 5.102, -4.507], [1.266, 5.111, -4.497], [-0.01, 5.11, -3.61], [-2.554, 2.555, -3.604], [-2.557, 5.11, -3.61], [0.002, 0.001, -3.606], [-0.005, 2.554, -3.608], [0.0, 6.387, -2.71], [-2.555, 3.832, -2.71], [-2.555, 6.387, -2.71], [0.0, 1.278, -2.71], [0.0, 3.832, -2.71], [1.278, 3.832, -1.807], [-1.278, 1.278, -1.807], [-1.278, 3.832, -1.807], [-1.278, 6.387, -1.807], [-3.832, 3.832, -1.807], [1.278, 5.11, -0.903], [-1.278, 2.555, -0.903], [-1.278, 5.11, -0.903], [-3.832, 2.555, -0.903], [-3.832, 5.11, -0.903], [-2.555, 5.11, 0.0], [0.0, 0.0, 0.0], [0.0, 2.555, 0.0], [0.0, 5.11, 0.0], [-2.555, 2.555, 0.0], [-2.555, 6.387, 0.903], [0.0, 1.278, 0.903], [0.0, 3.832, 0.903], [0.0, 6.387, 0.903], [-2.555, 3.832, 0.903], [-1.278, 3.832, 1.807], [-1.278, 6.387, 1.807], [-3.832, 3.832, 1.807], [1.278, 3.832, 1.807], [-1.278, 1.278, 1.807], [-1.278, 5.11, 2.71], [-3.832, 2.555, 2.71], [-3.832, 5.11, 2.71], [1.278, 5.11, 2.71], [-1.278, 2.555, 2.71], [-0.002, 2.561, 3.603], [0.001, 5.118, 3.613], [-2.556, 2.554, 3.625], [-2.552, 5.111, 3.617], [-0.001, -0.012, 3.614], [-0.024, 1.276, 4.479], [-2.554, 3.841, 4.511], [0.016, 3.852, 4.496], [0.001, 6.378, 4.536], [-2.543, 6.372, 4.533], [-3.871, 3.828, 5.359], [-1.289, 1.286, 5.428], [1.289, 3.822, 5.416], [-1.245, 3.864, 5.425], [-1.253, 6.351, 5.497], [-1.266, 2.576, 6.29], [1.21, 2.534, 6.284], [-3.854, 2.602, 6.319], [1.356, 5.105, 6.341], [-1.245, 5.078, 6.398], [-0.033, 2.612, 7.046], [-2.504, 7.519, 7.107], [-2.648, 3.976, 7.689], [0.225, 5.4, 8.179], [-2.15, 6.75, 8.931], [-0.47, 2.788, 8.969], [-2.604, 2.199, 10.636], [-1.342, 4.769, 10.66], [-0.025, 0.936, 10.815], [1.25, 3.483, 10.862], [-0.7, 2.853, 12.698], [-1.935, 6.656, 12.714], [0.583, 5.423, 12.611], [-3.218, 4.091, 12.651], [-2.589, 2.197, 14.677], [1.24, 3.473, 14.662], [-0.038, 0.924, 14.672], [-1.312, 4.751, 14.67], [-0.656, 2.866, 16.64], [-1.967, 6.64, 16.633], [0.613, 5.376, 16.663], [-3.238, 4.132, 16.659]]}}], "notes_on_the_results": {"notes": ["the search could add or remove atoms at the chemical potentials given, as if from a reservoir, and the interface energy includes what that gained; had the two crystals been their only source, with pure elements left over, the same cells would give 4.69 J/m², or less if those elements reacted in turn"]}, "run_times": ["structure search with the learned potential PET-MAD (108 atoms): 600 s on 16 vCPUs (AMD EPYC).", "r²SCAN relaxation in our DFT code (108 atoms): 112 s on 16 vCPUs (Intel Xeon).", "r²SCAN single point in our DFT code (108 atoms): 471 s on 16 vCPUs (Intel Xeon)."]}